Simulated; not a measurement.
{"formula": "NbGaGe", "space_group": "Cmcm", "property": "Bader charges", "method": {"name": "r²SCAN, with Bader's analysis of the density", "program": "our DFT code", "known_error": "In our tests on over 100 crystals, our DFT code's and VASP's mean charges of an element differed by 0.01 e in the median, and by about 0.3 e at most, in perchlorates, where our DFT code's match a calculation with all the electrons."}, "notes": ["A Bader charge is not an oxidation state: in a salt it's usually smaller, and in an alloy it also counts how the atoms share the space.", "Our own script averages the atoms' charges, and gives any maximum of the density on a bond between two like atoms of a non-metal or metalloid to those atoms.", "Electrons between the atoms, as in an electride, count as an atom's unless the density has a maximum there."], "structure": {"cell": {"a": 3.677, "b": 14.437, "c": 3.682}, "sites": [["Nb", "4c", 0, 0.1005, 0.25], ["Ga", "4c", 0, 0.7491, 0.25], ["Ge", "4c", 0, 0.4343, 0.25]], "relaxed_in": "r²SCAN", "starting_structure": "a calculated one from the Alexandria database"}, "values": {"mean_charges_e": {"Nb": 0.88, "Ga": -0.22, "Ge": -0.66}, "mean_basin_volumes_Å3": {"Nb": 15.2, "Ga": 15.9, "Ge": 17.8}}, "ground_state": {"method": "r²SCAN", "program": "our DFT code", "energy_above_hull_meV_per_atom": 13, "magnetic_order": "none"}, "run_times": {"this_property": ["Our DFT code, r²SCAN single point with Bader charges (6 atoms, 1,080 k-points): 29 s on 4 vCPUs (AMD EPYC)."]}}